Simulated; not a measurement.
{"formula": "Sr6Bi2PN", "space_group": "P2_1/c", "property": "spin–orbit splittings at the band edges", "method": {"name": "r²SCAN with spin–orbit coupling", "program": "dft", "known_error": "In our tests on 11 semiconductors with no atom heavier than tellurium, r²SCAN's split-off energies were typically 5% under the measured ones (in Carrier and Wei, arXiv:cond-mat/0403409), while its gaps are usually too narrow, and its spin splittings have had only one test against measurement (Sakano et al., arXiv:1205.3005)."}, "notes": ["The bands, and so the gap, were made self-consistent with spin–orbit coupling, with no atom moved.", "The crystal has an inversion, which with time reversal keeps every level twofold, so no band's spins are split.", "The remaining notes are on the crystal's structure and ground state.", "Without spin–orbit coupling, the gap in r²SCAN+rVV10 of a compound of Pb, Bi or Po can be far wider than the real one, as it is in PbTe and Bi₂Te₃.", "With spin–orbit coupling a gap in r²SCAN+rVV10 is usually too narrow, so it needn't be nearer the real one than the gap without."], "structure": {"cell": {"a": 7.683, "b": 7.71, "c": 13.352, "beta": 125.06}, "sites": [["Sr", "4e", 0.2099, 0.0097, 0.2639], ["Sr", "4e", 0.2535, 0.6971, 0.0289], ["Sr", "4e", 0.3319, 0.2235, 0.0277], ["Bi", "4e", 0.2552, 0.0298, 0.7502], ["P", "2a", 0, 0, 0], ["N", "2d", 0.5, 0, 0.5]], "relaxed_in": "r²SCAN+rVV10", "starting_structure": "a calculated one from the Alexandria database"}, "values": {"r²SCAN_gap_without_the_coupling_eV": 0.99, "r²SCAN_gap_with_the_coupling_eV": 0.78, "valence_top_at": "Γ", "conduction_bottom_at": "Γ", "valence_spin_splitting_meV": 0, "valence_spin_splitting_coefficient_α_eV_Å": 0, "conduction_spin_splitting_meV": 0, "conduction_spin_splitting_coefficient_α_eV_Å": 0}, "ground_state": {"method": "r²SCAN+rVV10", "program": "dft", "energy_above_hull_meV_per_atom": 36, "magnetic_order": "none"}, "notes_on_the_results": {"notes": ["Without the coupling, the valence edge at Γ has three levels within 60 meV. With it, the second pair of levels there lies 32 meV lower than the first, and the third 491 meV lower. The closest fit to one threefold level has a split-off energy of 473 meV. That doesn't count as a value, since without the coupling another level lies 561 meV lower, and the coupling here may be strong enough to mingle the two.", "Without the coupling, the conduction edge at Γ has three levels within 260 meV. With it, the second pair of levels there lies 164 meV higher than the first, and the third 241 meV higher. The closest fit to one threefold level has a split-off energy of under 1 meV. That doesn't count as a value, since the fit misses one of the levels by 13 meV."]}, "run_times": {"this_property": ["r²SCAN single point (20 atoms, 18 k-points): 17 s on 4 vCPUs (AMD EPYC).", "r²SCAN single point (20 atoms, 75 k-points): 14 s on 16 vCPUs (AMD EPYC).", "r²SCAN single point with band energies, 2 runs (20 atoms, 36 k-points): 11 s (bands at 5 k-points) and 31 s (bands at 96 k-points) on 16 vCPUs (AMD EPYC).", "r²SCAN+SOC single point with band energies (20 atoms, 24 k-points, with a search for the band edges over many further k-points): 41 s on 16 vCPUs (AMD EPYC).", "Together these used 27 vCPU-minutes."]}}